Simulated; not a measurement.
{"material": "amorphous Si₆₃La₃₇ oxynitride with 60% N", "nominal_atomic_percent": {"La": 15.44, "N": 34.96, "O": 23.31, "Si": 26.29}, "how_its_cells_were_made": "The learned potential PET-MAD-S 1.6 cooled 6 melts of about 103 atoms (starting temperature 3800 to 4300 K) at 83 to 94 K/ps, with its pressure corrected to DFT's, to 45% of their starting temperature, and then to 300 K in a few ps. VASP, in r²SCAN+rVV10 without spin, then relaxed each glass's atoms and volume at 0 K. Springs kept the hot anions from pairing. So fast a quench leaves more disorder than a real glass has, and the composition may really crystallise or unmix.", "cell": "Number 3 of 6. One cell's values scatter about the glass's.", "atoms_in_the_cell": {"La": 16, "N": 36, "O": 24, "Si": 27}, "structure": {"method": "A learned potential's quench, last relaxed in r²SCAN+rVV10 by our DFT code.", "cubic_cell_side_angstrom": 11.149, "positions_angstrom": {"La": [[3.2, 4.57, 10.04], [7.36, 2.08, 1.44], [5.62, 6.48, 8.33], [6.28, 10.65, 6.97], [7.7, 3.5, 6.42], [3.8, 0.62, 1.68], [0.92, 9.49, 3.81], [11.08, 5.32, 5.35], [11.13, 1.34, 6.52], [5.66, 6.25, 1.6], [8.25, 4.72, 10.16], [11.06, 2.94, 0.18], [9.39, 0.33, 9.5], [2.08, 0.71, 9.47], [2.63, 8.34, 0.37], [9.31, 8.3, 1.38]], "N": [[9.23, 7.45, 6.32], [2.8, 2.79, 3.19], [1.34, 4.61, 1.29], [6.74, 3.93, 8.61], [6.71, 8.25, 0.5], [10.72, 5.05, 9.64], [1.21, 4.8, 7.24], [5.74, 1.83, 6.45], [9.33, 3.25, 2.42], [3.58, 0.35, 6.97], [8.84, 9.58, 10.61], [2.86, 5.07, 4.88], [0.45, 1.5, 2.37], [4.43, 7.89, 6.75], [3.25, 9.57, 4.87], [3.25, 3.01, 6.13], [8.69, 5.09, 4.52], [4.7, 9.33, 2.14], [4.37, 7.19, 3.96], [5.89, 9.03, 4.76], [1.75, 0.61, 4.71], [6.23, 11.15, 0.64], [4.17, 2.51, 8.8], [1.77, 7.0, 2.74], [10.86, 7.81, 8.76], [8.2, 10.11, 5.18], [7.14, 1.43, 4.09], [2.0, 10.41, 1.58], [0.47, 2.49, 8.74], [0.21, 2.96, 4.49], [6.63, 6.41, 5.9], [0.1, 0.6, 10.97], [8.17, 7.68, 3.74], [0.14, 7.1, 0.46], [8.7, 1.23, 6.57], [7.95, 7.31, 9.15]], "O": [[1.72, 9.4, 9.81], [2.72, 2.54, 0.5], [1.97, 7.4, 5.32], [10.79, 9.78, 5.69], [10.41, 5.82, 2.65], [4.84, 6.17, 10.57], [7.9, 5.3, 1.65], [6.35, 1.03, 9.23], [0.21, 10.65, 8.22], [10.59, 10.09, 2.07], [7.39, 9.92, 2.59], [4.02, 4.62, 1.67], [1.89, 8.94, 7.3], [5.19, 3.31, 4.21], [9.69, 0.9, 4.01], [6.31, 9.66, 9.34], [1.96, 6.56, 9.83], [9.87, 4.1, 7.21], [4.46, 0.72, 4.31], [8.91, 9.45, 7.69], [8.76, 2.5, 10.77], [4.09, 10.88, 10.35], [5.88, 3.01, 10.99], [3.83, 5.19, 7.7]], "Si": [[2.75, 6.58, 4.07], [7.51, 8.68, 10.18], [0.32, 6.58, 9.95], [10.32, 2.25, 3.31], [2.94, 8.43, 6.23], [4.48, 8.95, 3.76], [8.14, 6.63, 5.09], [5.41, 7.44, 5.43], [7.43, 9.14, 4.01], [9.23, 7.82, 8.13], [3.59, 3.56, 4.53], [5.68, 1.8, 4.76], [6.24, 9.63, 1.42], [9.36, 9.22, 6.09], [8.39, 0.7, 4.99], [9.01, 4.87, 2.83], [0.47, 0.03, 1.34], [0.68, 6.09, 1.75], [2.69, 3.7, 1.71], [5.69, 11.0, 10.21], [0.8, 9.15, 8.5], [0.04, 4.08, 8.26], [3.23, 0.1, 5.33], [5.79, 2.7, 9.36], [2.76, 4.6, 6.66], [4.17, 1.97, 7.17], [1.42, 1.95, 3.75]]}}, "density": {"method": "The volume that VASP's r²SCAN+rVV10 gave after the learned potential's quench.", "known_error": "It was 4% from the measured density (root mean square) in 45 oxide glasses and dense films.", "g_per_cm3": 4.64}, "thermal_conductivity": {"method": "Calculated by the harmonic theory of Allen and Feldman, in r²SCAN+rVV10 without spin, by our plane-wave PAW DFT code. That relaxed the cell's atoms again at its volume, to 0.003 eV/Å, and found its force constants by perturbation theory, at 500 eV and Γ. They were interpolated to 4×4×4 wavevectors, with the long-ranged forces of the Born charges. A mode's diffusivity sums its couplings to the others by the heat flux, and we gave that sum's delta function a Gaussian's standard deviation of 1.3 meV, which is four spacings of the lower half of the modes. The modes have Bose–Einstein statistics, and the structure is frozen at every temperature. Anharmonicity, the long free paths of sound waves, any electrons' heat and a film's interfaces are left out.", "known_error": "It usually reads low, and it failed its check on films. For about 55 bulk oxide glasses at room temperature, it gave a median 0.8 of the measured value, and 0.65 to 1.1 for eight in ten. About a quarter of those were measured as diffusivities, which we multiplied by our own heat capacities. For 19 oxide and nitride films the median was 0.8 too, but that range was 0.5 to 1.6, and it predicted the changes between one laboratory's films no better than assuming none. In–Zn and In–Ga–Zn oxides read 0.45 to 0.75, and no oxide of Hf or Zr could be checked. Other temperatures are nearly unchecked, and the cold values can be much lower still, as Si₃N₄'s was at 100 K.", "at_300_k_w_per_m_k": 0.734, "along_x_y_and_z_at_300_k_w_per_m_k": [0.739, 0.686, 0.779], "by_temperature_w_per_m_k": {"100 K": 0.334, "150 K": 0.481, "200 K": 0.591, "250 K": 0.673, "300 K": 0.734, "400 K": 0.818, "500 K": 0.868, "600 K": 0.9}}, "dielectric_response": {"method": "Perturbation theory in r²SCAN+rVV10 by our DFT code, on a shifted 2×2×2 mesh, with the ions' part from the harmonic modes at Γ. One soft mode can dominate that part in a cell.", "known_error": "These weren't themselves checked against measurements. In 356 oxide cells both constants were a median 2% above those of a method in VASP, whose static constant erred by about 25% against measured oxides. That one was 1.6 to 1.8 times too high for five of nine films with much La or Zr, and only 0.4 to 0.6 of the four highest measured constants, those of Nb₂O₅, SrTa₂O₆, LaLuO₃ and a bismuth borate.", "electronic_dielectric_constant": 4.34, "static_dielectric_constant": 16.2, "mean_born_charges_e": {"La": 4.03, "N": -2.64, "O": -2.29, "Si": 3.16}}, "run_times": ["r²SCAN+rVV10 relaxation, perturbation theory with a field and Allen–Feldman sums in our DFT code (103 atoms): 524 s on 16 vCPUs (AMD EPYC)."]}